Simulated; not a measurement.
{"formula": "Li2CeCmMo4O16", "space_group": "P-4", "property": "relaxed structure and formation energy", "method": {"name": "r²SCAN+U (U = 1 eV on Ce and 2.7 eV on Mo)", "program": "dft", "known_error": "On oxides and halides of Ce and uranium in our tests, it missed measured formation enthalpies by 0.04 eV per atom on average."}, "notes": ["DFT took every step of the relaxation. No distortion of lower symmetry was looked for, except any that an order of spins or orbitals brings, so the crystal may be unstable against one.", "The values with spin–orbit coupling rest on a further run, with no atom moved and the spins started along c. All the others leave it out.", "The hull is built from a list of measured and predicted phases of these elements, in the same method. Most of those were relaxed by a learned potential and then loosely by DFT, which in a few left the potential's cell as it was.", "The energies of the metals with a U, and of O₂, F₂ and Cl₂, each have a shift that is fitted to measured formation enthalpies.", "The density takes Cm's mass number as 247.", "A label such as Mo1 counts that element's sites, in the structure's order.", "Our list of phases has no other structure of this formula, so none was compared.", "Nearly all the compounds of Cm from which the hull is built are copies of like elements' compounds, so a missing competing phase is likelier than usual.", "Curium has no stable isotope, so this crystal is radioactive.", "The electrons with a U may settle in several states, and this is the lowest that a search found in this cell. The moment on Ce is the spin alone, without the orbital moment, which opposes the spin and is usually larger.", "The formation energy isn't corrected for spin–orbit coupling.", "In our tests on UO₂, CeO₂ and CeF₃, the gap in r²SCAN+U was about 1 to 3 eV too narrow (against the measured gaps in Chen and Kaltsoyannis, J. Phys. Chem. C 126, 11426, 2022; Lukens et al., Chemical Science, 2023; and Itoh et al., Journal of Luminescence, 2009).", "r²SCAN+U can choose the wrong magnetic order, or give one to a crystal that really has none."], "caution": "Some of these results are doubtful; see the notes after them.", "structure": {"cell": {"a": 5.248, "c": 11.339}, "sites": [["Li", "2g", 0, 0.5, 0.2699], ["Ce", "1a", 0, 0, 0], ["Cm", "1d", 0.5, 0.5, 0.5], ["Mo", "1b", 0, 0, 0.5], ["Mo", "1c", 0.5, 0.5, 0], ["Mo", "2g", 0, 0.5, 0.7469], ["O", "4h", 0.1496, 0.245, 0.4161], ["O", "4h", 0.1503, 0.7364, 0.8333], ["O", "4h", 0.2394, 0.3478, 0.6599], ["O", "4h", 0.2581, 0.6508, 0.0845]], "relaxed_in": "r²SCAN+U (U = 1 eV on Ce and 2.7 eV on Mo)", "before_relaxation": {"source": "a guess, made by putting other elements into another crystal's structure, with its cell estimated from like compounds, by learned potentials and a fit to DFT's volumes", "space_group": "P-4", "cell": {"a": 5.213, "c": 11.255}, "sites": [["Li", "2g", 0, 0.5, 0.2793], ["Ce", "1a", 0, 0, 0], ["Cm", "1d", 0.5, 0.5, 0.5], ["Mo", "1b", 0, 0, 0.5], ["Mo", "1c", 0.5, 0.5, 0], ["Mo", "2g", 0, 0.5, 0.749], ["O", "4h", 0.1456, 0.2498, 0.417], ["O", "4h", 0.1478, 0.7416, 0.8341], ["O", "4h", 0.2405, 0.3533, 0.6603], ["O", "4h", 0.2591, 0.6566, 0.0834]]}}, "values": {"formation_energy_eV_per_atom": -2.477, "energy_above_hull_meV_per_atom": 10, "band_gap_eV": 0.81, "density_g_per_cm3": 5.53, "volume_Å3_per_atom": 13.01, "magnetic_order": "ferromagnetic", "kind_of_order_is_decided_in_this_method": false, "net_moment_μB_per_formula_unit": 8.0, "band_gap_with_spin_orbit_eV": 0.76, "dimensions_of_bonding": 3, "is_polar": false, "nearest_neighbours_Å": {"Mo–O": 1.77, "Li–O": 2.27, "Cm–O": 2.41, "Ce–O": 2.47}, "neighbours": {"Li": "8 O at 2.27 to 2.62 Å [LiO₈ triangular dodecahedron]", "Ce": "8 O at 2.47 Å [CeO₈ triangular dodecahedron]", "Cm": "8 O (4 at 2.41 and 4 at 2.47 Å) [CmO₈ triangular dodecahedron]", "Mo1, Mo2 and Mo3": "4 O at 1.77 to 1.79 Å [MoO₄ tetrahedron, angles 107 to 115°]", "O1 and O3": "1 Mo at 1.78 to 1.79 Å, 1 Li at 2.27 to 2.42 Å and 1 Cm at 2.41 to 2.47 Å", "O2 and O4": "1 Mo at 1.77 to 1.78 Å, 1 Ce at 2.47 Å and 1 Li at 2.58 to 2.62 Å"}, "shortest_distances_of_other_pairs_Å": {"Li–Cm": 3.7, "Li–Mo": 3.7, "Ce–Mo": 3.71, "Cm–Mo": 3.71, "Mo–Mo": 3.84}, "lowest_mixture_of_other_formulas": [{"formula": "Ce2Mo3O12", "space_group": "C2/c", "share_of_atoms": 0.354, "formation_energy_eV_per_atom": -2.624, "structure_is_from": "the Materials Project"}, {"formula": "Cm2Mo3O12", "space_group": "C2/c", "share_of_atoms": 0.354, "formation_energy_eV_per_atom": -2.553, "structure_is_by_analogy": true}, {"formula": "Li2MoO4", "space_group": "R-3", "share_of_atoms": 0.292, "formation_energy_eV_per_atom": -2.242, "structure_is_from": "the Materials Project"}], "energy_above_that_mixture_meV_per_atom": 10}, "notes_on_the_results": {"notes": ["Another state ties with parallel spins, which are shown by convention.", "The lowest orders that were compared lie within 1 meV per magnetic atom of each other, so in this method the crystal would order only below about 10 K, if at all, unless other pairs of spins couple more strongly.", "Through its 8 O, Li shares edges with 2 Ce and 2 Cm, and corners with 8 Mo. Through its 8 O, Ce shares edges with 4 Li, and corners with 8 Mo. Through its 8 O, Cm shares edges with 4 Li, and corners with 8 Mo. Through its 4 O, Mo1 shares corners with 4 Li and 4 Cm. Through its 4 O, Mo2 shares corners with 4 Li and 4 Ce. Through its 4 O, Mo3 shares corners with 4 Li, 2 Ce and 2 Cm.", "The formation energy is relative to bcc Li, Ce's fitted energy, antiferromagnetic distorted double hcp Cm, Mo's fitted energy and O₂'s fitted energy.", "The relaxed crystal is itself among the listed phases, one built by analogy with a form of Li₂CeSmMo₄O₁₆.", "The magnetic order is undecided, since the lowest states are too close to rank with confidence.", "The gap depends on the order: in r²SCAN+U and on the same k-points, another state, with opposed spins and no net moment, has a gap that is 0.09 eV wider.", "Occupations of the f and d shells' natural orbitals, out of 1 for each spin, with U = 1 eV on Ce and 2.7 eV on Mo: Ce, majority 0.99, 0.03, 0.02 × 2, 0.01 × 3 and minority 0.02, 0.01 × 6; Mo1, 0.41, 0.40 × 3, 0.38 in both spins; Mo2, 0.41, 0.40 × 3, 0.38 in both spins; Mo3, 0.40 × 3, 0.39 × 2 in both spins.", "Whether the band gap is direct is left open, since the calculated cell is nearly 2 copies of a smaller one, whose bands it folds together."]}, "run_times": {"relaxation_and_ground_state": ["r²SCAN+U single point, 4 runs (24 atoms, spin-polarised): from 34 s (16 k-points, light settings) to 1.9 min (36 k-points) on 4 vCPUs (Intel Xeon), summing to 4.9 min.", "r²SCAN+U single point, 11 runs (spin-polarised): from 30 s (24 atoms, 64 k-points, light settings) to 3.2 min (48 atoms, 75 k-points) on 16 vCPUs, summing to 18 min.", "r²SCAN+U search for the lowest filling of the orbitals, 2 runs (24 atoms, 8 k-points, spin-polarised, light settings): 29 s to 2.1 min each on 4 vCPUs (Intel Xeon).", "r²SCAN+U relaxation (24 atoms, 64 k-points, spin-polarised, 10 steps): 3.8 min on 16 vCPUs (Intel Xeon).", "r²SCAN+U single point with band energies, 3 runs (24 atoms, spin-polarised): from 61 s (75 k-points, bands at 12 k-points) to 2.0 min (150 k-points, bands at 83 k-points) on 16 vCPUs (Intel Xeon), summing to 4.4 min.", "r²SCAN+U+SOC single point with band energies (24 atoms, 75 k-points, bands at 12 k-points): 5.0 min on 16 vCPUs (Intel Xeon).", "Together these used 8.8 vCPU-hours."]}}